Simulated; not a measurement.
{"series": "Wet etching of SiF₂–O in the ring SiF₂O(SiH₂O)₃, with 3 further water molecules", "what_changes": "the etchant", "about": "These values are gathered from the members' own records, and the series may have further members that aren't given here. A pair of members is compared in the methods that have both. The methods disagree on it if two put it in opposite orders, each by more than any stated margin, and it's otherwise too close to tell if one is within that margin. Signs are counted likewise. A percentage is null where the mean size is within the margin. Agreement between methods doesn't show that they're right.", "quantities": [{"quantity": "the free-energy barrier at 25 °C, in kJ/mol, as the largest rise from the separate reactants, their complex or an intermediate", "methods_and_checks": ["Each cluster is a free molecule, whose name gives the bond that breaks after a dash, or as atoms 1 and 2 of its SMILES, and one step's rate isn't a film's etch rate. The functionals' values are def2-TZVPD single points by PySCF 2.15.1, in SMD water unless another continuum is named, on B3LYP-D4's structures, which a learned potential proposed, and with B3LYP-D4's vibrations. Any CCSD(T) is Psi4 1.11's DLPNO, with MP2's correction to the basis limit and ωB97M-V's solvation. The separate reactants are the cluster alone, and the etchant with its waters, each at 1 mol/L but for water, which is pure. Every method's barrier is along the path whose top is the lowest found by ωB97M-V, though it may start from a minimum beside that path, and every method's highest free energy is on that same path, which needn't be the lowest by the other methods. These calculations missed their check against measurements. ωB97M-V's barriers are 13 kJ/mol (17%) off on average for molecules in water, and order 49 of 53 clearly different pairs rightly, but its differences are about as far off as the measured ones are large. Against films' etch rates it's 27 kJ/mol (30%) off for Si, Ge and their compounds, and 44 (54%) too low for metals' oxides. It orders only 24 of 35 clear pairs of films rightly, and wrongly makes nitride faster than silica in dilute HF, and Ge slower than Si in H₂O₂.", {"for": ["OH⁻", "H₃O⁺ (hydrolysis)", "water, helped by H₃PO₄"], "about": "Water's own path also runs in such a bath, so a barrier above water's doesn't mean that this etchant slows the step."}, {"for": ["H₃O⁺ (hydrolysis)"], "about": "H₃O⁺ has to stay beside the bond, and one of its own few waters attacks, so its barrier is probably higher than in a bath. "}, {"for": ["HF with H₃O⁺"], "about": "The etchant's parts start together, and the cost of bringing them together from a dilute bath is left out."}], "members": [{"member": "water", "note": "Associative.", "ωB97M-V": 45.4, "PBE0-D3(BJ)": 47.3, "r²SCAN-D4": 38.4, "LC-ωPBE-D3(BJ)": 43.6, "ωB97M-V in C-PCM": 55.7}, {"member": "OH⁻", "note": "Associative.", "ωB97M-V": 66.3, "PBE0-D3(BJ)": 56.8, "LC-ωPBE-D3(BJ)": 67.7, "ωB97M-V in C-PCM": 59.8}, {"member": "H₃O⁺ (hydrolysis)", "note": "Associative.", "PBE0-D3(BJ)": 79.9, "r²SCAN-D4": 76.1, "LC-ωPBE-D3(BJ)": 79.5, "ωB97M-V in C-PCM": 105.5}, {"member": "HF", "note": "Associative.", "ωB97M-V": 42.1, "r²SCAN-D4": 39.8, "LC-ωPBE-D3(BJ)": 47.0}, {"member": "F⁻", "note": "Associative.", "ωB97M-V": 51.4, "PBE0-D3(BJ)": 48.3, "r²SCAN-D4": 37.5, "LC-ωPBE-D3(BJ)": 46.0, "ωB97M-V in C-PCM": 54.6}, {"member": "HF₂⁻", "note": "Associative.", "ωB97M-V": 31.4, "PBE0-D3(BJ)": 40.0, "r²SCAN-D4": 25.3, "LC-ωPBE-D3(BJ)": 41.3, "ωB97M-V in C-PCM": 30.5}, {"member": "HF with H₃O⁺", "note": "Associative. Its zero leaves out the coming together of HF and H₃O⁺ from a dilute bath, whose free energy is +21 kJ/mol by ωB97M-V at 1 mol/L, from three waters round each.", "ωB97M-V": 53.0, "PBE0-D3(BJ)": 60.1, "r²SCAN-D4": 52.3, "LC-ωPBE-D3(BJ)": 57.9, "ωB97M-V in C-PCM": 74.4}, {"member": "H₃PO₄", "note": "Associative.", "ωB97M-V": 58.1, "LC-ωPBE-D3(BJ)": 58.3, "ωB97M-V in C-PCM": 63.2}, {"member": "water, helped by H₃PO₄", "note": "Associative.", "ωB97M-V": 53.4, "PBE0-D3(BJ)": 52.4, "r²SCAN-D4": 47.1, "LC-ωPBE-D3(BJ)": 47.8, "ωB97M-V in C-PCM": 57.0}]}, {"quantity": "the path's highest free energy above the separate reactants at 25 °C, in kJ/mol", "methods_and_checks": ["Each cluster is a free molecule, whose name gives the bond that breaks after a dash, or as atoms 1 and 2 of its SMILES, and one step's rate isn't a film's etch rate. The functionals' values are def2-TZVPD single points by PySCF 2.15.1, in SMD water unless another continuum is named, on B3LYP-D4's structures, which a learned potential proposed, and with B3LYP-D4's vibrations. Any CCSD(T) is Psi4 1.11's DLPNO, with MP2's correction to the basis limit and ωB97M-V's solvation. The separate reactants are the cluster alone, and the etchant with its waters, each at 1 mol/L but for water, which is pure. Every method's barrier is along the path whose top is the lowest found by ωB97M-V, though it may start from a minimum beside that path, and every method's highest free energy is on that same path, which needn't be the lowest by the other methods. These calculations missed their check against measurements. ωB97M-V's barriers are 13 kJ/mol (17%) off on average for molecules in water, and order 49 of 53 clearly different pairs rightly, but its differences are about as far off as the measured ones are large. Against films' etch rates it's 27 kJ/mol (30%) off for Si, Ge and their compounds, and 44 (54%) too low for metals' oxides. It orders only 24 of 35 clear pairs of films rightly, and wrongly makes nitride faster than silica in dilute HF, and Ge slower than Si in H₂O₂.", {"for": ["OH⁻", "H₃O⁺ (hydrolysis)", "water, helped by H₃PO₄"], "about": "Water's own path also runs in such a bath, so a barrier above water's doesn't mean that this etchant slows the step."}, {"for": ["H₃O⁺ (hydrolysis)"], "about": "H₃O⁺ has to stay beside the bond, and one of its own few waters attacks, so its barrier is probably higher than in a bath. "}, {"for": ["HF with H₃O⁺"], "about": "The etchant's parts start together, and the cost of bringing them together from a dilute bath is left out."}], "members": [{"member": "water", "ωB97M-V": 45.4, "PBE0-D3(BJ)": 47.3, "r²SCAN-D4": 38.4, "LC-ωPBE-D3(BJ)": 43.6, "ωB97M-V in C-PCM": 55.7}, {"member": "OH⁻", "ωB97M-V": 36.2, "PBE0-D3(BJ)": 43.7, "r²SCAN-D4": 34.3, "LC-ωPBE-D3(BJ)": 42.1, "ωB97M-V in C-PCM": 33.6}, {"member": "H₃O⁺ (hydrolysis)", "PBE0-D3(BJ)": 79.9, "r²SCAN-D4": 76.1, "LC-ωPBE-D3(BJ)": 79.5, "ωB97M-V in C-PCM": 105.5}, {"member": "HF", "ωB97M-V": 42.1, "r²SCAN-D4": 39.8, "LC-ωPBE-D3(BJ)": 47.0}, {"member": "F⁻", "ωB97M-V": 34.0, "PBE0-D3(BJ)": 41.8, "r²SCAN-D4": 20.1, "LC-ωPBE-D3(BJ)": 38.4, "ωB97M-V in C-PCM": 37.0}, {"member": "HF₂⁻", "ωB97M-V": 31.4, "PBE0-D3(BJ)": 40.0, "r²SCAN-D4": 25.3, "LC-ωPBE-D3(BJ)": 41.3, "ωB97M-V in C-PCM": 30.5}, {"member": "HF with H₃O⁺", "ωB97M-V": 53.0, "PBE0-D3(BJ)": 60.1, "r²SCAN-D4": 52.3, "LC-ωPBE-D3(BJ)": 57.9, "ωB97M-V in C-PCM": 74.4}, {"member": "H₃PO₄", "ωB97M-V": 58.1, "LC-ωPBE-D3(BJ)": 58.3, "ωB97M-V in C-PCM": 63.2}, {"member": "water, helped by H₃PO₄", "ωB97M-V": 53.4, "PBE0-D3(BJ)": 52.4, "r²SCAN-D4": 47.1, "LC-ωPBE-D3(BJ)": 47.8, "ωB97M-V in C-PCM": 57.0}]}, {"quantity": "the free energy of the whole reaction with the neutral reagent, between separate molecules with no explicit water at 25 °C, in kJ/mol", "methods_and_checks": ["Each cluster is a free molecule, whose name gives the bond that breaks after a dash, or as atoms 1 and 2 of its SMILES, and one step's rate isn't a film's etch rate. The functionals' values are def2-TZVPD single points by PySCF 2.15.1, in SMD water unless another continuum is named, on B3LYP-D4's structures, which a learned potential proposed, and with B3LYP-D4's vibrations. Any CCSD(T) is Psi4 1.11's DLPNO, with MP2's correction to the basis limit and ωB97M-V's solvation. The separate reactants are the cluster alone, and the etchant with its waters, each at 1 mol/L but for water, which is pure.", "Against eight measured equilibria, ωB97M-V's net reactions are 28 kJ/mol (109%) too favourable for the four in which HF replaces a borate's OH, and 6 (47%) off on average for the rest.", {"for": ["HF"], "about": "Against the NBS tables (Wagman et al., J. Phys. Chem. Ref. Data 11, Suppl. 2, 1982), ωB97M-V in SMD hydrates a lone HF 14 kJ/mol (43%) too weakly, and a water 4 kJ/mol (16%) too strongly, which by itself makes the side with HF too high."}], "members": [{"member": "water", "ωB97M-V": 27.1, "PBE0-D3(BJ)": 24.5, "r²SCAN-D4": 23.1, "LC-ωPBE-D3(BJ)": 27.9, "CCSD(T)": 31.7, "ωB97M-V in C-PCM": 27.1}, {"member": "HF", "ωB97M-V": 8.8, "PBE0-D3(BJ)": 12.9, "r²SCAN-D4": 4.7, "LC-ωPBE-D3(BJ)": 14.2, "CCSD(T)": 12.8, "ωB97M-V in C-PCM": 12.9}, {"member": "H₃PO₄", "ωB97M-V": 35.2, "PBE0-D3(BJ)": 32.3, "r²SCAN-D4": 32.5, "LC-ωPBE-D3(BJ)": 32.2, "CCSD(T)": 40.0, "ωB97M-V in C-PCM": 38.2}], "agreement": {"margin": 4.0, "all methods": {"on_each_member's_sign": {"agree": 3, "disagree": 0}, "on_each_pair's_order": {"agree": 3, "disagree": 0}}, "PBE0-D3(BJ) against ωB97M-V": {"on_each_member's_sign": {"agree": 3, "disagree": 0}, "on_each_pair's_order": {"agree": 3, "disagree": 0}, "mean_difference": -0.467, "mean_absolute_difference_as_percent_of_the_mean_size": 13.5, "mean_absolute_difference_in_changes_between_members_as_percent_of_their_mean_size": 26.5}, "r²SCAN-D4 against ωB97M-V": {"on_each_member's_sign": {"agree": 3, "disagree": 0}, "on_each_pair's_order": {"agree": 3, "disagree": 0}, "mean_difference": -3.6, "mean_absolute_difference_as_percent_of_the_mean_size": 15.2, "mean_absolute_difference_in_changes_between_members_as_percent_of_their_mean_size": 5.3}, "LC-ωPBE-D3(BJ) against ωB97M-V": {"on_each_member's_sign": {"agree": 3, "disagree": 0}, "on_each_pair's_order": {"agree": 3, "disagree": 0}, "mean_difference": 1.07, "mean_absolute_difference_as_percent_of_the_mean_size": 12.9, "mean_absolute_difference_in_changes_between_members_as_percent_of_their_mean_size": 31.8}, "CCSD(T) against ωB97M-V": {"on_each_member's_sign": {"agree": 3, "disagree": 0}, "on_each_pair's_order": {"agree": 3, "disagree": 0}, "mean_difference": 4.47, "mean_absolute_difference_as_percent_of_the_mean_size": 18.8, "mean_absolute_difference_in_changes_between_members_as_percent_of_their_mean_size": 3.0}, "ωB97M-V in C-PCM against ωB97M-V": {"on_each_member's_sign": {"agree": 3, "disagree": 0}, "on_each_pair's_order": {"agree": 3, "disagree": 0}, "mean_difference": 2.37, "mean_absolute_difference_as_percent_of_the_mean_size": 10.0, "mean_absolute_difference_in_changes_between_members_as_percent_of_their_mean_size": 15.5}}}]}